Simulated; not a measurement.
{"formula": "Ag2CdGeTe3Se", "space_group": "Cm", "property": "point defect", "of": {"defect": "Li on Cd's site"}, "method": {"name": "r²SCAN+rVV10 supercell at one k-point, searched from several starting structures in PBEsol, corrected for its size, and set against HSE06's band edges", "program": "VASP 6.6.1, with our DFT code for the band edges and the permittivity, and pydefect 0.10.1 for the correction", "known_error": "Twenty-four acceptors' levels were 0.26 eV from measured ones on average, and mostly too deep; formation energies were 0.5 eV off for Schottky and Frenkel pairs, nearly all in halides, and a like calculation of neutral oxygen vacancies was 0.8 eV off."}, "notes": ["Charges from +1 to −1 were calculated, in a supercell of 48 atoms whose images lie 11.6 Å apart. There, at one mean-value k-point, away from Γ, VASP relaxed eight defect structures with PBEsol, and then, with r²SCAN+rVV10, the best at each charge that the defect held. A relaxation stops, often at its first step in the second functional, once it is predicted to gain under 4 meV more in the first or 8 meV in the second, and that gain is counted. One that runs out of steps may have up to 50 meV left. The size correction (after Kumagai and Oba) uses a static permittivity of 11.3 to 12.0 by axis, from our DFT code's perturbation theory with r²SCAN. That functional gives this crystal a direct gap of only 0.30 eV, so the permittivity is a rough one, from a coarse k-mesh that avoids the points of high symmetry.", "Only the nearest neighbours are listed, so longer bonds may be left out.", "The remaining notes are on the crystal's structure and ground state.", "The ground state's two gaps alone don't show whether spin–orbit coupling has inverted the bands.", "r²SCAN+rVV10 puts Cu's and Ag's filled d levels too high, so such a compound's gap is typically 0.6 to 1.1 eV too narrow, and can close.", "With spin–orbit coupling a gap in r²SCAN+rVV10 is usually too narrow, unless the bands are inverted, so it needn't be nearer the real one than the gap without."], "caution": "Some of these results are doubtful; see the notes after them.", "values": {"stable_charges": null, "transition_levels": null, "formation_energy_with_fermi_level_at_valence_band_top_eV": null, "formation_energy_with_fermi_level_in_mid_gap_eV": null}, "structure": {"cell": {"a": 8.714, "b": 8.848, "c": 7.561, "beta": 124.39}, "sites": [["Ag", "4b", 0, 0.2339, 0], ["Cd", "2a", 0.5094, 0, 0.4776], ["Ge", "2a", 0.0196, 0, 0.4802], ["Te", "2a", 0.6554, 0, 0.2217], ["Te", "4b", 0.1229, 0.234, 0.7317], ["Se", "2a", 0.1312, 0, 0.2537]], "relaxed_in": "r²SCAN+rVV10", "starting_structure": "a calculated one from the Open Quantum Materials Database"}, "ground_state": {"method": "r²SCAN+rVV10", "program": "our DFT code", "energy_above_hull_meV_per_atom": 27, "magnetic_order": "none"}, "notes_on_the_results": {"notes": ["The band edges are HSE06's, by our DFT code, 0.6 eV apart. Aligned by the mean electrostatic potential, HSE06's valence-band top lies 0.27 eV below r²SCAN+rVV10's, and its conduction-band bottom 0.14 eV above r²SCAN+rVV10's, whose gap is 0.23 eV with the supercell's settings. These values leave out spin–orbit coupling, which narrows the ground state's gap by 0.11 eV. Unless it is said below, a deep level stays put while those edges move, so its depth changes by that edge's shift.", "The defect's levels aren't settled, since at a charge of +1 the whole cell rearranged. Started from the same rearrangement, the perfect supercell gains nothing that matters in PBEsol, so the rearrangement is the defect's own, and reaches too far for this cell.", "The study goes on without counting those runs of the defect, so none of the numbers below is settled. That leaves no calculated state at a charge of +1, though one there may be stable. It may lie far lower, so any formation energy below may be far too high, and any charge beyond those that were calculated is a guess. As the Fermi level rises through the gap, the defect's charge goes from 0 to −1. (0/−1) is shallow: no deeper state of its hole was found, and a hydrogen-like model with a calculated band mass of 0.38 free-electron masses binds it by roughly 0.038 eV.", "At a charge of −1, it has 1 Se at 2.65 Å and 3 Te at 2.78 to 2.84 Å, where Cd had 1 Se at 2.72 Å and 3 Te at 2.84 Å.", "Formation energy, not settled: 0.42 eV with the Fermi level in mid-gap (0.71 eV at the valence-band top and 0.11 eV at the conduction-band bottom), under the conditions of growth that favour the defect most, with chemical potentials, counted from the elements at 0 K, of −2.06 eV for Li and −1.03 eV for Cd, in equilibrium with solid CdSe from the Materials Project, solid GeTe from Alexandria, solid CdTe from the Materials Project and solid Li₂CdGeSe₄ from OQMD. These energies put the crystal 27 meV per atom above its competing phases of other formulas, which is within the functional's error, so it is taken as level with them, which narrows the chemical potentials' range or fixes them.", "At a charge of +1 at least one starting structure didn't settle, or rearranged the whole cell, and is left out.", "These further numbers aren't settled. A state at a charge of +1 isn't counted, since the whole cell rearranged. If it is counted, then by r²SCAN+rVV10's own states, at +1, 0 and −1, the uncounted state at a charge of +1 misses being stable by 1.32 eV."]}, "run_times": {"this_property": ["Our DFT code, r²SCAN single point, 2 runs (8 atoms): 9 s (36 k-points) and 26 s (180 k-points) on 4 vCPUs (AMD EPYC).", "Our DFT code, r²SCAN single point with band energies (8 atoms, 100 k-points, bands at 147 k-points): 17 s on 16 vCPUs (AMD EPYC).", "Our DFT code, r²SCAN single point with band energies, 3 runs (8 atoms): from 18 s (75 k-points, bands at 4 k-points) to 22 s (100 k-points, bands at 30 k-points) on 4 vCPUs (AMD EPYC), summing to 59 s.", "Our DFT code, HSE06 single point with band energies, 2 runs (8 atoms, 75 k-points): 2.5 min (bands at 3 k-points) and 5.2 min (bands at 5 k-points) on 16 vCPUs (AMD EPYC).", "Our DFT code, HSE06 single point (8 atoms, 75 k-points): 2.1 min on 16 vCPUs (AMD EPYC).", "Our DFT code, r²SCAN DFPT permittivity and Born charges with their ground state (8 atoms, 32 k-points): 3.3 min on 16 vCPUs (AMD EPYC).", "Our DFT code, r²SCAN DFPT Γ-point phonons with their ground state (8 atoms, 32 k-points): 12 min on 16 vCPUs (AMD EPYC).", "pydefect, finite-size charge corrections, 8 runs: 2 to 3 s each on 4 vCPUs, summing to 17 s.", "Its runs, timed or not, include those on the perfect crystal, and any on an element, but not those behind its hull of competing phases."]}}